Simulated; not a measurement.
{"formula": "BaAg5", "space_group": "P6/mmm", "property": "phonon-limited electrical resistivity", "method": {"name": "Harmonic phonons and their coupling to the electrons by linear response in r²SCAN, without spin–orbit coupling, and then the Boltzmann equation, whose result our own script scales to the converged plasma energy", "program": "dft", "known_error": "In our tests it gave 0.35 to 1.6 times the measured resistivities of 37 compounds, and typically 0.85 times."}, "notes": ["The mesh of phonons stands for a supercell 12 Å wide. The electrons' smearing of 0.4 eV, with which the phonons were calculated, can hide a weak charge-density wave. For the sums over the Fermi surface, the phonons and their coupling were interpolated onto a much denser mesh.", "The resistivity that is given without an axis is the inverse of the conductivity's mean over directions, the mean free path is a mean too, and the plasma energy a root mean square.", "In our tests on 20 superconductors, λ in r²SCAN was typically 1.5 times the value inferred from experiment."], "caution": "Some of these results are doubtful; see the notes after them.", "structure": {"cell": {"a": 5.851, "c": 4.589}, "sites": [["Ba", "1a", 0, 0, 0], ["Ag", "2c", "1/3", "2/3", 0], ["Ag", "3g", 0.5, 0, 0.5]], "relaxed_in": "r²SCAN", "starting_structure": "a measured one from the Crystallography Open Database"}, "values": {"resistivity_300K_microohm_cm": 22, "resistivity_by_axis_300K_microohm_cm": {"a": 36, "c": 12}, "resistivity_rise_300K_percent_per_K": 0.34, "resistivity_77K_microohm_cm": 4.8, "resistivity_of_8nm_wire_along_best_of_three_axes_300K_microohm_cm": 20, "current_weighted_mean_free_path_300K_nm": 7.5, "drude_lifetime_300K_fs": 8.5, "electronic_thermal_conductivity_by_wiedemann_franz_300K_W_per_m_K": 34, "plasma_energy_eV": 5.2, "plasma_energy_by_axis_eV": {"a": 3.9, "c": 7.0}, "root_mean_square_fermi_speed_1e6_m_per_s": 0.6, "states_of_both_spins_at_fermi_level_per_eV_per_atom": 0.65, "electron_phonon_coupling_lambda": 0.53, "transport_electron_phonon_coupling": 0.61, "phonon_energy_below_which_half_of_the_transport_coupling_lies_meV": 7.9, "phonon_energy_below_which_half_of_the_resistivity_at_77K_lies_meV": 7.7}, "ground_state": {"method": "r²SCAN", "program": "dft", "energy_above_hull_meV_per_atom": 0, "magnetic_order": "none"}, "notes_on_the_results": {"notes": ["The density of states is averaged over much less than 0.1 eV, and a mean over that range differs from it.", "In μΩ cm, the resistivity is 1207 times the transport coupling, λ_tr, over the square of the plasma energy in eV, times 0.99 for how fully 300 K excites the phonons, and times 0.80 for the rest: the current favours the states that scatter least, and the bands change within kT of the Fermi level. The rise with temperature and the value at 77 K are by Ziman's formula, which at 77 K lay 10 to 80% above the full Boltzmann equation in our tests.", "The wire is a square one along c, the best of three directions at right angles, whose walls scatter every electron diffusely. Wires in other directions may differ: in our two tests on cubic metals, they gave up to 7% more in NiAl, and about twice as much in ReO₃.", "The mean free path isn't scaled to the converged plasma energy, and its convergence with the mesh for the Fermi surface wasn't checked. With an eighth of the points on the mesh for the Fermi surface, the resistivity comes out within 1%, and the wire's differs by under 1%. The density of states on the mesh for the Fermi surface is 6% above the converged one, so λ is probably about as much too high. The figure that is given for the states at the Fermi level is the converged one, and not the mesh's. There were 2 runs, in which the phonons' mesh, the k-points and the Fermi surface's mesh stood for supercells of the following widths. At 12, 35 and 94 Å, the Fermi surface wasn't well resolved, and λ was 0.53. The run at 12, 35 and 141 Å gave this result. The phonons' own mesh wasn't refined. At q = (0, 0, 0.5) and q = (0.5, 0, 0.5) in the reciprocal axes of the cell that is given, where a distortion would double the primitive cell, the phonons are merely interpolated, so an instability there could be missed.", "The Fermi level lies on a narrow peak, where the density of states is 46% above its mean over about 0.2 eV either way. The smeared phonons don't feel that peak, and scattering would wash it out, so λ may be too high."]}, "run_times": {"this_property": ["r²SCAN single point, 2 runs (6 atoms): 5 s (80 k-points) and 12 s (891 k-points) on 4 vCPUs (AMD EPYC).", "r²SCAN relaxation (6 atoms, 392 k-points, 6 steps): 15 s on 4 vCPUs (AMD EPYC).", "r²SCAN DFPT electron–phonon coupling with its ground state, Boltzmann resistivity and Eliashberg equations, 2 runs (6 atoms, 324 k-points, 12-point q-mesh): 6.5 min (6,144-point fine k- and q-mesh) and 8.1 min (20,736-point fine k- and q-mesh) on 60 vCPUs (Intel Xeon).", "Together these used 15 vCPU-hours."]}}